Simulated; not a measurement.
{"formula": "FeAsP", "space_group": "Pmn2_1", "property": "lattice thermal conductivity", "of": {"temperature_K": 600}, "method": {"name": "the phonons' Boltzmann equation with three-phonon, four-phonon and isotope scattering, and wave-like tunnelling between branches, on forces from r²SCAN", "program": "The DFT code, phono3py 4.13 and FourPhonon 1.3, with our own scripts for the force constants", "known_error": "In our test of r²SCAN near 300 K on 44 crystals that are bonded in three dimensions, it lay typically 13% above single crystals' measured values and 50% above polycrystals', and one in ten was off by a factor of 2."}, "notes": ["As and P are ordered here on sites with like surroundings, over which a real sample may mix them at random. The conductivity is the ordered model's. Scattering by disorder is left out, so the disordered alloy's may be several times lower, above all where it mixes unlike masses.", "The conductivity is a mean over directions, for the perfect lattice as it is at 0 K, whether or not that survives to this temperature.", "The force constants were fitted to the forces in 244 randomly displaced supercells, with Born charges found by perturbation theory with r²SCAN.", "The strongest bonds set the cubic forces' share, which says little of a loosely held atom.", "The carriers' medians are weighted by the heat that each mode carries, and that of the free path needn't be the product of the other two. These medians follow whichever modes still carry the heat, so more scattering can raise them.", "Branches are counted from the lowest at each wavevector.", "The phonons' mesh has 2,079 wavevectors, and a listed mode's share of the heat is that of all its equivalent wavevectors together. The modes nearest Γ also stand for the longer waves that the mesh misses, so their shares, and those of the lowest frequencies, depend on the mesh.", "Tunnelling between branches is in the conductivity, and is left out of the shares of the heat and of the medians.", "The grains' walls are taken to scatter every phonon. The values by axis within one grain include tunnelling.", "Wavevectors q are in the reciprocal axes of the conventional cell.", "The remaining notes are on the crystal's structure and ground state.", "r²SCAN puts the magnetic metals Cr, Fe and Co too low in energy beside many of their compounds, so one that has been made can seem unstable, most of all where that element is among its competing phases."], "caution": "The crystal's structure or ground state is in some doubt; see the notes after the results.", "values": {"conductivity_W_per_m_K": 17, "conductivity_by_axis_W_per_m_K": {"a": 21, "b": 13, "c": 17}, "isotopically_pure_conductivity_W_per_m_K": 17, "conductivity_in_100_nm_grains_W_per_m_K": 12, "conductivity_by_axis_within_one_100_nm_grain_W_per_m_K": {"a": 16, "b": 9.2, "c": 12}, "frequency_below_which_heat_is_carried_in_100_nm_grains_cm-1": {"50%": 155, "90%": 298}, "percent_of_heat_by_the_lowest_three_branches_in_100_nm_grains": 57, "lattice_thermal_diffusivity_mm2_per_s": 5.9, "isochoric_heat_capacity_MJ_per_m3_K": 2.89, "heat_carriers": {"median_free_path_nm": 24, "median_speed_km_per_s": 3.4, "median_lifetime_ps": 7.2, "percent_of_heat_capacity_that_carries_half_the_heat": 3.2}, "frequency_below_which_heat_is_carried_cm-1": {"50%": 133, "90%": 273}, "percent_of_heat_by_frequency_cm-1": {"0 to 50": 13, "50 to 100": 21, "100 to 150": 24, "150 to 200": 16, "200 to 250": 11, "250 to 300": 8, "300 to 350": 4, "over 350": 3}, "percent_of_heat_by_branch": {"1": 24, "2": 19, "3": 23, "4": 8, "5": 2, "6": 3, "7 to 18": 21}, "modes_that_carry_the_most_heat": [{"branch": 3, "at": "q = (0, 0, 1/11)", "equivalent_wavevectors": 2, "frequency_cm-1": 45, "speed_km_per_s": 7.5, "lifetime_ps": 59, "percent_of_heat": 1.8}, {"branch": 1, "at": "q = (1/21, 0, 0)", "equivalent_wavevectors": 2, "frequency_cm-1": 22, "speed_km_per_s": 3.8, "lifetime_ps": 190, "percent_of_heat": 1.4}, {"branch": 1, "at": "q = (0, 1/9, 0)", "equivalent_wavevectors": 2, "frequency_cm-1": 25, "speed_km_per_s": 3.9, "lifetime_ps": 150, "percent_of_heat": 1.3}, {"branch": 3, "at": "q = (1/21, 1/9, 1/11)", "equivalent_wavevectors": 8, "frequency_cm-1": 78, "speed_km_per_s": 7.3, "lifetime_ps": 13, "percent_of_heat": 1.1}, {"branch": 1, "at": "q = (1/21, 0, 1/11)", "equivalent_wavevectors": 4, "frequency_cm-1": 34, "speed_km_per_s": 4.1, "lifetime_ps": 70, "percent_of_heat": 1.1}, {"branch": 1, "at": "q = (1/21, 1/9, 1/11)", "equivalent_wavevectors": 8, "frequency_cm-1": 44, "speed_km_per_s": 4.1, "lifetime_ps": 37, "percent_of_heat": 1.1}, {"branch": 3, "at": "q = (1/21, 0, 0)", "equivalent_wavevectors": 2, "frequency_cm-1": 38, "speed_km_per_s": 6.6, "lifetime_ps": 47, "percent_of_heat": 1.0}, {"branch": 3, "at": "q = (1/21, 1/9, 0)", "equivalent_wavevectors": 4, "frequency_cm-1": 58, "speed_km_per_s": 7.0, "lifetime_ps": 22, "percent_of_heat": 1.0}], "heat_capacity_weighted_anharmonic_linewidth_percent_of_frequency": 0.63, "cubic_forces_at_classical_thermal_displacements_percent_of_harmonic": 16, "four_phonon_percent_of_heat_carrying_phonons_scattering": 8, "tunnelling_percent_of_conductivity": 1}, "structure": {"cell": {"a": 2.796, "b": 5.808, "c": 5.088}, "sites": [["Fe", "2a", 0, 0.2355, 0], ["As", "2a", 0, 0.6192, 0.1627], ["P", "2a", 0, 0.8879, 0.8124]], "relaxed_in": "r²SCAN", "starting_structure": "a calculated one from the Open Quantum Materials Database"}, "ground_state": {"method": "r²SCAN", "program": "dft", "energy_above_hull_meV_per_atom": 31, "magnetic_order": "none"}, "notes_on_the_results": {"notes": ["The conductivity would be 12% higher without four-phonon scattering, and 5% lower in the relaxation-time approximation.", "Our own correction for the longest sound waves, which phono3py's mesh samples poorly, gives 7% of the conductivity.", "By the fitted force constants, the lowest optical mode at Γ is 142 cm⁻¹, moving the atoms mostly along a, with 97% of its kinetic energy on As; and the lowest mode of the waves that double the cell, at q = (0, 1/2, 0), is 97 cm⁻¹, moving the atoms mostly along a, with 81% of its kinetic energy on As and 16% on Fe. A mode can be low because its atoms are heavy, so these shares needn't show which atom is held most loosely.", "A separate calculation of its harmonic spectrum, by frozen waves, found no imaginary mode at its own wavevectors.", "The remaining notes are on the crystal's structure and ground state.", "In r²SCAN, a gap as narrow as this crystal's is often half the real one, or less."]}, "run_times": {"this_property": ["Drawing of randomly displaced supercells: 2 s on 4 vCPUs (AMD EPYC).", "r²SCAN single point, 242 runs: from 7 s (18 atoms, 80 k-points) to 45 s (30 atoms, 72 k-points) on 16 vCPUs, summing to 64 min.", "r²SCAN single point, 6 runs (18 atoms, 60 k-points): 16 to 23 s each on 4 vCPUs (AMD EPYC), summing to 2.0 min.", "r²SCAN DFPT permittivity and Born charges with their ground state (6 atoms, 480 k-points, further k-points of its own for the field's response): 22 s on 16 vCPUs (AMD EPYC).", "phono3py and FourPhonon, phonon Boltzmann transport with three-phonon scattering and randomly sampled four-phonon processes, after a fit of force constants to given forces (6 atoms, 2,079 three-phonon q-points): 4.0 min on 16 vCPUs (Intel Xeon).", "Together these used 18 vCPU-hours."]}}